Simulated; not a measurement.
{"formula": "Tl3Bi2CrTe6", "space_group": "C2/m", "property": "orbital make-up of the electronic states", "method": {"name": "r²SCAN+rVV10, with Löwdin's projections of the states", "program": "our DFT code", "known_error": "In our tests on 61 crystals, our DFT code and VASP agreed within 0.05 eV on a centre and 1 point on a share nine times in ten, but another choice of orbitals often changes a share by 10 to 60% of itself, and typically moves a centre by 0.1 eV, or by 0.3 for an early metal's d and 0.7 for a metal's p."}, "notes": ["Our DFT code projects the states on free atoms' orbitals, made orthogonal by Löwdin's method, and our own script averages over energy, so counts and shares are approximate.", "A shell's centre is the mean energy of the middle 80% of its filled states, over all its element's atoms, and its marks are the means around their 10% and 90% points. Its count includes its share of the bonds, so a formally empty shell has one too.", "Energies are from the Fermi level, and states are counted down to −17 eV. A shell may have gaps between its marks, so its centre is a mean and needn't be a level. Weight in a distant band can pull a mark far out, and the centre too.", "Densities of states are of both spins, and are converged to about 5%, except beside narrow peaks and in dips. Those at the Fermi level are averaged over about 0.1 eV, so beside a steep edge they take in its tail.", "The rest of the states lies in shells that aren't named, such as most elements' outer s, or in no orbital, as between the atoms. Most metals' empty p shells aren't projected on, so their neighbours' counts and shares take in part of that weight.", "These states are calculated without spin–orbit coupling, which would split Bi 6p, Te 5p and Tl 6p.", "The remaining notes are on the crystal's structure and ground state.", "r²SCAN+rVV10 can give a metal moments that are too large, or that the real one lacks, and can choose the wrong order."], "caution": "The crystal's structure or ground state is in some doubt; see the notes after the results.", "values": {"filled_shells": {"Tl 6s": {"electrons_per_atom": 1.9, "centre_eV": -5.47, "lower_mark_eV": -6.8, "upper_mark_eV": -1.6}, "Tl 6p": {"electrons_per_atom": 1.1, "centre_eV": null, "lower_mark_eV": null, "upper_mark_eV": -1.3}, "Bi 6s": {"electrons_per_atom": 2.0, "centre_eV": -11.14, "lower_mark_eV": -13.2, "upper_mark_eV": -4.9}, "Bi 6p": {"electrons_per_atom": 2.6, "centre_eV": null, "lower_mark_eV": null, "upper_mark_eV": -1.9}, "Cr 3d": {"electrons_per_atom": 4.8, "centre_eV": -2.52, "lower_mark_eV": -3.9, "upper_mark_eV": -1.5}, "Te 5s": {"electrons_per_atom": 1.8, "centre_eV": -11.21, "lower_mark_eV": -12.6, "upper_mark_eV": -8.2}, "Te 5p": {"electrons_per_atom": 4.4, "centre_eV": -2.7, "lower_mark_eV": -5.3, "upper_mark_eV": -1.1}}, "states_at_the_fermi_level_per_eV_per_atom": 0.027, "mean_states_per_eV_per_atom_in_ranges_from_the_fermi_level": {"−1.5 to 0 eV": 0.45, "−0.3 to 0 eV": 0.026, "0 to 0.3 eV": 0.12, "0 to 1.5 eV": 0.39}, "shares_at_the_fermi_level_percent": {"Cr 3d": 32, "Te 5p": 32, "Tl 6p": 16, "Bi 6p": 7, "Te 5s": 6, "Tl 6s": 5, "the rest": 2}, "states_at_the_fermi_level_per_eV_per_atom_of_its_element": {"Tl 6s": 0.005, "Tl 6p": 0.017, "Bi 6s": 0.0, "Bi 6p": 0.011, "Cr 3d": 0.1, "Te 5s": 0.003, "Te 5p": 0.017}}, "structure": {"cell": {"a": 7.582, "b": 13.097, "c": 8.266, "beta": 107.62}, "sites": [["Tl", "2a", 0, 0, 0], ["Tl", "4g", 0, 0.3207, 0], ["Bi", "4h", 0, 0.1651, 0.5], ["Cr", "2d", 0, 0.5, 0.5], ["Te", "4i", 0.2712, 0, 0.7165], ["Te", "8j", 0.2186, 0.3493, 0.7079]], "relaxed_in": "r²SCAN+rVV10", "starting_structure": "a calculated one from the Alexandria database"}, "ground_state": {"method": "r²SCAN+rVV10", "program": "our DFT code", "energy_above_hull_meV_per_atom": 25, "magnetic_order": "ferromagnetic", "kind_of_order_is_decided_in_this_method": false}, "notes_on_the_results": {"notes": ["Part of Tl 6p lies far down, among the s bands, which pull its lower mark down to −11.7 eV, and can pull its centre too, which comes out at −4.43 eV, so neither is given as a value.", "Part of Bi 6p lies far down, among the s bands, which pull its lower mark down to −9.4 eV, and can pull its centre too, which comes out at −3.98 eV, so neither is given as a value.", "Within 1.5 eV of the Fermi level the density of states, per eV and atom and averaged over about 0.1 eV, is highest (0.93) at −1.35 eV. Within 1.5 eV of the Fermi level it is lowest (0.019) at −0.05 eV.", "The remaining notes are on the crystal's structure and ground state.", "The magnetic order is undecided, since the lowest states are too close to rank with confidence.", "The ground state's bands, in r²SCAN+rVV10, touch or overlap only slightly, and that functional can close a real gap.", "Spin–orbit coupling takes the ground state's density of states at the Fermi level from 0.03 to 0.08 per eV per atom."]}, "run_times": {"this_property": ["Our DFT code, r²SCAN+rVV10 single point with density of states (12 atoms, 180 k-points, 1,089-point k-mesh for the density of states, spin-polarised): 5.8 min on 16 vCPUs (Intel Xeon)."]}}